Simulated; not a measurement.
{"formula": "Pt14AgSb", "space_group": "Cmmm", "property": "Mössbauer parameters", "of": {"nucleus": "121Sb"}, "method": {"name": "r²SCAN", "program": "dft", "known_error": "In our tests its isomer shifts missed 16 measured ones by 0.5 mm/s on average, and its quadrupole couplings missed 83 measured ones of various elements, three of them Sb's, by 10% in the median."}, "notes": ["The parameters are for atoms at rest. Velocities are for the γ ray of 37.13 keV. The coupling is eQVzz, for the ground level's tabulated quadrupole moment Q of −543 mb (Stone, IAEA, INDC(NDS)-0833, 2021).", "The isomer shift is against InSb, from the density at the nucleus by a straight line that is fitted to the measured shifts of 16 sites. In our tests that line put InSb itself at +0.47 mm/s, and not at zero. How well it ranks similar crystals hasn't been tested.", "Spin–orbit coupling is left out, which can move the gradients at and beside Pt and Sb. In our tests it moved some heavy elements' by next to nothing, and Bi's in Bi₂Se₃ by over half."], "structure": {"cell": {"a": 5.504, "b": 9.589, "c": 9.612}, "sites": [["Pt", "2a", 0, 0, 0], ["Pt", "2b", 0.5, 0, 0], ["Pt", "4e", 0.25, 0.25, 0], ["Pt", "4f", 0.25, 0.25, 0.5], ["Pt", "8n", 0, 0.2533, 0.2486], ["Pt", "8o", 0.2468, 0, 0.2491], ["Ag", "2c", 0.5, 0, 0.5], ["Sb", "2d", 0, 0, 0.5]], "relaxed_in": "r²SCAN", "starting_structure": "a calculated one from the Alexandria database"}, "values": {"sites": {"Sb": {"isomer_shift_mm_per_s": 1.05, "quadrupole_coupling_mm_per_s": -1.8, "Vzz_1e21_V_per_m2": 4.11, "asymmetry": 0.25, "Vzz_axis": "along b"}}}, "ground_state": {"method": "r²SCAN", "program": "dft", "energy_above_hull_meV_per_atom": 43, "magnetic_order": "none"}, "notes_on_the_results": {"notes": ["By Löwdin's projections, Sb's valence shell holds 1.62 s and 3.22 p electrons, of which the p orbital along the axis of Vzz holds 1.05 electrons, and the two across it 1.09 each on average. These counts move charge from anions to cations, so they compare only between sites with like neighbours, and to about 0.03 electron. In our tests an imbalance of under 0.2 electron followed the gradient poorly. In a few test crystals an s electron was worth about −19 mm/s of shift, and a p electron +1."]}, "run_times": {"this_property": ["r²SCAN single point with electric field gradients, 2 runs (16 atoms): 15 s (405 k-points) and 34 s (768 k-points) on 16 vCPUs (Intel Xeon).", "r²SCAN single point (16 atoms, 864 k-points): 81 s on 16 vCPUs (Intel Xeon).", "Together these used 35 vCPU-minutes."]}}